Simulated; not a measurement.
{"formula": "La2RhIrB2N2", "space_group": "P-4m2", "property": "orbital make-up of the electronic states", "method": {"name": "r²SCAN, with Löwdin's projections of the states", "program": "our DFT code", "known_error": "In our tests on 61 crystals, our DFT code and VASP agreed within 0.05 eV on a centre and 1 point on a share nine times in ten, but another choice of orbitals often changes a share by 10 to 60% of itself, and typically moves a centre by 0.1 eV, or by 0.3 for an early metal's d and 0.7 for a metal's p."}, "notes": ["Our DFT code projects the states on free atoms' orbitals, made orthogonal by Löwdin's method, and our own script averages over energy, so counts and shares are approximate.", "A shell's centre is the mean energy of the middle 80% of its filled states, over all its element's atoms, and its marks are the means around their 10% and 90% points. Its count includes its share of the bonds, so a formally empty shell has one too.", "What a shell has below the lowest energy that is counted, as in the 2s bands of N, O and F, is left out, so its count can be short.", "Energies are from the Fermi level, and states are counted down to −12 eV. A shell may have gaps between its marks, so its centre is a mean and needn't be a level. Weight in a distant band can pull a mark far out, and the centre too.", "Densities of states are of both spins, and are converged to about 5%, except beside narrow peaks and in dips. Those at the Fermi level are averaged over about 0.1 eV, so beside a steep edge they take in its tail.", "The rest of the states lies in shells that aren't named, such as most elements' outer s, or in no orbital, as between the atoms. Most metals' empty p shells aren't projected on, so their neighbours' counts and shares take in part of that weight.", "The d shell of La is wide enough to take in part of the neighbours' states, so its weight in the filled states and at the Fermi level can be too high.", "The f shell of La is empty in the free atom, so its count is mixed in from other states, and its weight in the filled states and at the Fermi level depends much on the projection.", "These states are calculated without spin–orbit coupling, which would split Ir 5d."], "values": {"filled_shells": {"La 5d": {"electrons_per_atom": 1.6, "centre_eV": -3.4, "lower_mark_eV": -6.5, "upper_mark_eV": -0.9}, "La 4f": {"electrons_per_atom": 0.2, "centre_eV": -2.69, "lower_mark_eV": -5.7, "upper_mark_eV": -0.9}, "Rh 4d": {"electrons_per_atom": 8.2, "centre_eV": -2.93, "lower_mark_eV": -5.9, "upper_mark_eV": -1.2}, "Ir 5d": {"electrons_per_atom": 7.9, "centre_eV": -3.18, "lower_mark_eV": -6.2, "upper_mark_eV": -1.2}, "B 2p": {"electrons_per_atom": 2.1, "centre_eV": -4.69, "lower_mark_eV": -7.0, "upper_mark_eV": -1.5}, "N 2p": {"electrons_per_atom": 4.0, "centre_eV": -3.75, "lower_mark_eV": -6.1, "upper_mark_eV": -1.8}}, "states_at_the_fermi_level_per_eV_per_atom": 0.19, "mean_states_per_eV_per_atom_in_ranges_from_the_fermi_level": {"−1.5 to 0 eV": 0.34, "−0.3 to 0 eV": 0.21, "0 to 0.3 eV": 0.18, "0 to 1.5 eV": 0.27}, "shares_at_the_fermi_level_percent": {"La 5d": 34, "B 2p": 23, "Ir 5d": 11, "Rh 4d": 10, "N 2p": 8, "La 4f": 5, "the rest": 10}, "states_at_the_fermi_level_per_eV_per_atom_of_its_element": {"La 5d": 0.25, "La 4f": 0.037, "Rh 4d": 0.14, "Ir 5d": 0.17, "B 2p": 0.17, "N 2p": 0.057}}, "structure": {"cell": {"a": 3.878, "c": 7.523}, "sites": [["La", "2g", 0, 0.5, 0.3273], ["Rh", "1a", 0, 0, 0], ["Ir", "1b", 0.5, 0.5, 0], ["B", "2g", 0, 0.5, 0.856], ["N", "2g", 0, 0.5, 0.6596]], "relaxed_in": "r²SCAN", "starting_structure": "a calculated one from the Open Quantum Materials Database"}, "ground_state": {"method": "r²SCAN", "program": "our DFT code", "energy_above_hull_meV_per_atom": 0, "magnetic_order": "none"}, "notes_on_the_results": {"notes": ["Within 1.5 eV of the Fermi level the density of states, per eV and atom and averaged over about 0.1 eV, is highest (0.67) at the lower end of that range. Within 1.5 eV of the Fermi level it is lowest (0.17) at +0.10 eV."]}, "run_times": {"this_property": ["Our DFT code, r²SCAN single point with density of states (8 atoms, 405 k-points, 2,601-point k-mesh for the density of states): 16 s on 16 vCPUs (AMD EPYC)."]}}